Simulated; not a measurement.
{"formula": "Sr2CuUS5", "space_group": "Cmc2_1", "property": "Bader charges", "method": {"name": "r²SCAN, with Bader's analysis of the density", "program": "our DFT code", "known_error": "In our tests on over 100 crystals, our DFT code's and VASP's mean charges of an element differed by 0.01 e in the median, and by about 0.3 e at most, in perchlorates, where our DFT code's match a calculation with all the electrons."}, "notes": ["Sites are numbered by element in the order of the structure's list, and are given only where an element's atoms differ by 0.05 e or more.", "A Bader charge is not an oxidation state: in a salt it's usually smaller, and in an alloy it also counts how the atoms share the space.", "Our own script averages the atoms' charges, and gives any maximum of the density on a bond between two like atoms of a non-metal or metalloid to those atoms.", "The values leave out spin–orbit coupling.", "The remaining notes are on the crystal's structure and ground state.", "A partly filled 5f shell has several states in r²SCAN, and a calculation can end in one that is up to 0.1 eV per atom above the lowest, with another gap and another ranking of the magnetic orders.", "The ground state's moments on uranium are the spins alone, without the orbital moments that spin–orbit coupling brings. The real moments on uranium, and their order, may be quite different, or they may vanish.", "r²SCAN puts the filled 5f levels of uranium too high and the empty ones too low, so the real gap may be much wider than r²SCAN's.", "The ground state's band edges weren't searched for again with spin–orbit coupling, so its gap with that may be too wide. The ground state's two gaps alone don't show whether spin–orbit coupling has inverted the bands.", "r²SCAN can choose the wrong magnetic order, or give one to a crystal that really has none."], "structure": {"cell": {"a": 4.028, "b": 17.028, "c": 12.413}, "sites": [["Sr", "4a", 0, 0.1062, 0], ["Sr", "4a", 0, 0.1138, 0.3548], ["Cu", "4a", 0, 0.4332, 0.2596], ["U", "4a", 0, 0.1997, 0.6658], ["S", "4a", 0, 0.0511, 0.6651], ["S", "4a", 0, 0.2938, 0.0216], ["S", "4a", 0, 0.3013, 0.31], ["S", "4a", 0, 0.352, 0.6749], ["S", "4a", 0, 0.5006, 0.417]], "relaxed_in": "r²SCAN", "starting_structure": "a calculated one from the Alexandria database"}, "values": {"mean_charges_e": {"Sr": 1.55, "Cu": 0.5, "U": 2.13, "S": -1.15}, "charges_of_unlike_sites_e": {"S1": -0.93, "S2": -1.16, "S3": -1.11, "S4": -1.23, "S5": -1.3}, "mean_basin_volumes_Å3": {"Sr": 18.9, "Cu": 13.3, "U": 18.4, "S": 28.6}}, "ground_state": {"method": "r²SCAN", "program": "our DFT code", "energy_above_hull_meV_per_atom": 0, "magnetic_order": "antiferromagnetic"}, "run_times": {"this_property": ["Our DFT code, r²SCAN single point with Bader charges (36 atoms, 96 k-points, spin-polarised): 13 min on 16 vCPUs (Intel Xeon)."]}}